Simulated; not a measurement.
{"formula": "KI", "space_group": "Fm-3m", "property": "relaxed structure and ground state", "method": {"name": "BLYP", "program": "dft", "in_general": "The crystal is relaxed with density functional theory in a plane-wave PAW code, using BLYP, a GGA functional, with spin. DFT starts from a learned potential's guess (PET-MAD or PET-OMat) where that lies near the starting structure, and from the starting structure too where the guess goes far. A few collinear magnetic orders are tried wherever a moment survives, and the relaxation keeps the starting symmetry unless such an order lowers it. All this is at 0 K, for perfectly ordered crystals, without zero-point energy, spin–orbit coupling, a Hubbard U or long-range dispersion forces.", "caveats": ["Spin–orbit coupling, which is left out, may narrow this gap. In our tests on 207 iodides, pooled over methods from PBE and r²SCAN to hybrids and G₀W₀, it took 0.2 eV off the gap in the median, and up to 0.5."]}, "values": {"volume_Å3_per_atom": 49.26, "density_g_per_cm3": 2.8, "formation_energy_eV_per_atom": -1.594, "band_gap_eV": 3.73, "least_direct_gap_eV": 3.73, "magnetic_order": "none"}, "structure": {"cell": {"a": 7.331}, "sites": [["K", "4a", 0, 0, 0], ["I", "4b", 0.5, 0.5, 0.5]], "relaxed_in": "BLYP", "starting_structure": "a measured one from the Crystallography Open Database", "before_relaxation": {"space_group": "Fm-3m", "cell": {"a": 7.049}, "sites": [["K", "4a", 0, 0, 0], ["I", "4b", 0.5, 0.5, 0.5]]}}, "measured": ["Measured at an unlisted temperature: a = 7.066 Å (Wyckoff, Crystal Structures, volume 1, 1963; COD 9008654). The relaxed volume is 11.7% larger.", "The calculation began from the structure of COD 9009735 (the Crystallography Open Database).", "That cell is probably in kX units, and so 0.2% too short, which makes its volume 0.6% too small."], "notes_on_the_results": {"notes": ["Relaxed KI: space group Fm-3m, 2 atoms in the primitive cell, 49.26 Å³ per atom, 2.80 g/cm³", "Neighbours: K has 6 I at 3.67 Å [KI₆ octahedron]. I has 6 K at 3.67 Å.", "Formation energy: −1.594 eV per atom, from bcc K (space group Im-3m) and solid I₂ (space group Cmce).", "Magnetism: no moments survive from a start with parallel spins.", "Band gap (BLYP): 3.73 eV, direct, at Γ. Spin–orbit coupling, which is left out, may narrow this gap. In our tests on 207 iodides, pooled over methods from PBE and r²SCAN to hybrids and G₀W₀, it took 0.2 eV off the gap in the median, and up to 0.5."]}, "run_times": {"this_calculation": ["BLYP single point (2 atoms, 5×5×5 k-mesh, spin-polarised): 2 s on 4 vCPUs (Intel Xeon).", "BLYP relaxation, 2 runs (2 atoms): 2 s (7×7×7 k-mesh, 2 steps) and 3 s (5×5×5 k-mesh, 7 steps) on 4 vCPUs (Intel Xeon).", "BLYP single point with band energies, 2 runs (2 atoms, 5×5×5 k-mesh): 1 s (bands at 29 k-points) and 1 s (bands at 2 k-points) on 4 vCPUs (Intel Xeon).", "Together these used 36 vCPU-seconds."]}}